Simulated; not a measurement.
{"formula": "Pd6CuSn2", "space_group": "P4_2/mnm", "property": "electric field gradients and quadrupole couplings", "method": {"name": "r²SCAN", "program": "our DFT code", "known_error": "In our tests on 74 crystals, 83 quadrupole couplings of various elements lay typically 10% from the measured ones, and within 25% four times in five, though small ones can be far off."}, "notes": ["The gradients are for atoms at rest. Vzz is the tensor's principal value of largest size. A coupling is the size of eQVzz/h, for the isotope's tabulated quadrupole moment Q (Stone, IAEA, INDC(NDS)-0833, 2021). A site's number counts its element's sites in the structure's order.", "Spin–orbit coupling is left out, which can move the gradients at and beside Sn. In our tests it moved some heavy elements' by next to nothing, and Bi's in Bi₂Se₃ by over half."], "caution": "Some of these results are doubtful; see the notes after them.", "structure": {"cell": {"a": 8.193, "c": 4.181}, "sites": [["Pd", "4f", 0.3685, 0.3685, 0], ["Pd", "8i", 0.0242, 0.3269, 0], ["Cu", "2a", 0, 0, 0], ["Sn", "4g", 0.3038, 0.6962, 0]], "relaxed_in": "r²SCAN", "starting_structure": "a calculated one from the Alexandria database"}, "values": {"sites": {"Pd1": {"Vzz_1e21_V_per_m2": 0.73, "asymmetry": 0.11, "isotope": "105Pd", "quadrupole_coupling_size_MHz": 11.7, "highest_NQR_line_MHz": 3.5}, "Pd2": {"Vzz_1e21_V_per_m2": 2.66, "asymmetry": 0.83, "isotope": "105Pd", "quadrupole_coupling_size_MHz": 42.4, "highest_NQR_line_MHz": 11.5}, "Cu": {"Vzz_1e21_V_per_m2": 1.48, "asymmetry": 0.49, "Vzz_axis": "at right angles to c", "isotope": "63Cu", "quadrupole_coupling_size_MHz": 7.87, "highest_NQR_line_MHz": 4.09}, "Sn": {"Vzz_1e21_V_per_m2": -4.02, "asymmetry": 0.07}}}, "ground_state": {"method": "r²SCAN", "program": "our DFT code", "energy_above_hull_meV_per_atom": 5, "magnetic_order": "none"}, "notes_on_the_results": {"notes": ["By Löwdin's projections, Cu's d orbitals hold 9.79 electrons, and dxy + dx²−y² − (dxz + dyz)/2 − dz² is 0.00, with z along the axis of Vzz. These counts move charge from anions to cations, so they compare only between sites with like neighbours, and to about 0.03 electron. A positive imbalance makes Vzz more positive, but uneven p orbitals, which aren't counted, often outweigh it.", "The gradient at Pd1 and Pd2 is what is left of large parts that cancel. In our repeats of gradients over 0.3 × 10²¹ V/m² that passed our other checks, our DFT code's and VASP's sizes differed by over a quarter at 3 of 36 sites of Pd and 12 of 55 of Pt.", "At Pd1, Pd2 and Sn, a coarser mesh of k-points may change the gradient by up to a quarter, or by 0.04 × 10²¹ V/m² where it is small.", "Where the asymmetry is near 1, Vzz's sign and axis say little."]}, "run_times": {"this_property": ["Our DFT code, r²SCAN single point with electric field gradients (18 atoms, 640 k-points): 26 s on 16 vCPUs (AMD EPYC).", "Our DFT code, r²SCAN single point with electric field gradients (18 atoms, 300 k-points): 46 s on 4 vCPUs (AMD EPYC).", "Our DFT code, r²SCAN single point (18 atoms, 300 k-points): 2.2 min on 4 vCPUs (Intel Xeon).", "Together these used 19 vCPU-minutes."]}}